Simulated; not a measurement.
{"property": "XPS core-level shifts at a defect", "host": "wurtzite GaN", "formula": "GaN", "space_group": "P6_3mc", "defect": "Li on a site of Ga next to an interstitial Li", "symbol": "Li_Ga–Li_i(-1)", "charge": -1, "series": ["Core-level shifts of Li in wurtzite GaN", "Core-level shifts of the host's atoms around a guest on a site of Ga next to an interstitial Li in wurtzite GaN"], "method": "Every value is calculated by DFT, and not measured, in the plane-wave PAW program VASP 6.6.1. The cell has 156 sites, on a lattice from r²SCAN in our DFT code, with one mean-value k-point, a cutoff of 410 eV, a finer grid for the density than usual and the PAW files Ga_d_GW, Li_GW and N. The start is the lowest state of this charge in an earlier search of many sites, shapes and spins, in r²SCAN and HSE06. Its relaxation is in the meta-GGA r²SCAN, as a closed shell. That state's bonds, charges and core levels are used to choose at most three atoms, within 5.5 Å of the defect. On that structure, r²SCAN, the screened hybrid HSE06 and the GGA PBEsol give each one's binding energy as the difference of two total energies (ΔSCF), without and with a whole core hole. Its electron leaves the cell, the valence electrons relax, and the atoms and the other core electrons are held. The hole has no spin, and there is no spin–orbit coupling. Such an energy holds a constant of the PAW file, so only its shift is given, from a reference in the same supercell. Our own code aligns each cell with the perfect one by its far atoms' core levels, and takes out the potential of a charged defect's images, as Kumagai and Oba's point charges (Phys. Rev. B 89, 195205) in the crystal's calculated static permittivity. Bader charges are from critic2, with the smooth valence density summed in the whole density's basins, so they can differ from all-electron ones. The warm-ups start from neutral atoms' density, which in a charged cell draws a harmless warning from VASP's mixer (BRMIX).", "definitions": "A positive shift is to a higher binding energy. It's that between two peaks of one sample, with one Fermi level, in the limit of few defects. A defect that moves the Fermi level also moves all the peaks together, which isn't counted. A charged defect's own potential is counted, with no screening by free carriers or by a nearby defect of the other sign. The initial-state part is from the Kohn–Sham core level in the ground state, and the screening part is the rest, which is negative where the electrons screen the hole better than at the reference. The final state is the one that an SCF with a closed shell reached, and there are no satellites, widths or intensities. Few atoms lie beside a dilute defect, so a shift doesn't show that its peak could be seen. A small v is a vacancy.", "lab_check": "This method missed its lab check, whose mark was a mean miss of 25%. On 36 shifts of a host's atom with one or two known bonds changed, r²SCAN's mean miss was 0.63 eV, or 56% of the measured shifts' mean size (59% in HSE06 and 52% in PBEsol). Of the 34 that were measured at 0.3 eV or more, it gave 33 the right sign and 1 almost no shift, but it gave the smaller shift of Si–H in silicon the wrong sign. All are lines of O, C, Si, Ge or As, so no metal's line was checked, and none was measured at a lone defect in a bulk crystal. They are of the same bond at a surface, at an interface or in a film, where its strain, screening and charge differ. Our shift was too large in 13 of the 14 where our defect was charged (mostly O–H), and too small in 15 of the 22 where it was neutral. On 6 shifts between two forms of a guest, mostly in heavily doped or implanted samples, r²SCAN's mean miss was 2.55 eV (89%), with every sign right. Most of that miss is from two shifts in SiO₂ between forms of opposite charge, which it made about 2.5 times too large.", "known_error": "In our tests in r²SCAN, a cell about twice as large moved 35 shifts at 16 charged defects by a mean 0.02 eV (1.5% of their mean size) and at most 0.08, and 12 shifts at 6 neutral ones by a mean 0.04 eV (6%) and at most 0.15, at a deep defect in silicon. A cutoff of 600 eV with harder PAW files for the light elements moved 20 shifts by a mean 0.01 eV (0.7%). Like atoms' core levels in the perfect cells differ by up to 0.04 eV, and mostly by under 0.01, so a shift of under 0.1 eV means little. Searching 61 defects again, with three times the random moves, found a lower state at 7 of their 183 stable charges (4%).", "lines": [{"line": "Li 1s", "atom": "Li1", "which": "the defect's own Li", "neighbours_in_r²SCAN": "4 N at 1.85 to 2.23 Å and 1 Li at 1.92 Å", "Bader_charge_in_r²SCAN_e": 0.82, "against": "the line of Li_Ga(-2) in the same crystal", "shift_eV": {"r²SCAN": 1.12, "HSE06": 1.12, "PBEsol": 1.07}, "agreement_between_methods": "The three methods agree on the sign. They span 0.05 eV, or 5% of their mean size.", "parts_in_r²SCAN_eV": {"initial_state": 1.27, "screening": -0.15}, "alignment_and_images_included_in_r²SCAN_eV": 0.34, "reference_sites_in_r²SCAN": [{"neighbours": "4 N at 2.03 to 2.04 Å", "Bader_charge_e": 0.83}]}, {"line": "Li 1s", "atom": "Li2", "which": "the defect's own Li", "neighbours_in_r²SCAN": "5 N at 1.90 to 2.38 Å, 1 Li at 1.92 Å and 4 Ga at 2.32 to 2.54 Å", "Bader_charge_in_r²SCAN_e": 0.82, "against": "the line of Li_Ga(-2) in the same crystal", "shift_eV": {"r²SCAN": 2.67, "HSE06": 2.68, "PBEsol": 2.49}, "agreement_between_methods": "The three methods agree on the sign. They span 0.19 eV, or 7% of their mean size.", "parts_in_r²SCAN_eV": {"initial_state": 3.0, "screening": -0.33}, "alignment_and_images_included_in_r²SCAN_eV": 0.34, "reference_sites_in_r²SCAN": [{"neighbours": "4 N at 2.03 to 2.04 Å", "Bader_charge_e": 0.83}]}, {"line": "N 1s", "atom": "N4", "which": "the N whose bonds the defect changes most, or one of several such, which is on or near a site of its own, 1.9 Å from the nearest part of the defect", "neighbours_in_r²SCAN": "3 Ga at 1.90 to 1.92 Å and 2 Li at 1.90 to 2.23 Å", "Bader_charge_in_r²SCAN_e": -1.7, "against": "the line of N in the perfect crystal", "shift_eV": {"r²SCAN": -1.06, "HSE06": -1.09, "PBEsol": -1.04}, "agreement_between_methods": "The three methods agree on the sign. They span 0.05 eV, or 5% of their mean size.", "parts_in_r²SCAN_eV": {"initial_state": -1.15, "screening": 0.09}, "alignment_and_images_included_in_r²SCAN_eV": -0.4, "reference_sites_in_r²SCAN": [{"neighbours": "4 Ga at 1.95 Å", "Bader_charge_e": -1.61}]}], "structure_in_r²SCAN": {"shape": "One Li lies 0.33 Å from a 4-fold site of Ga, with 4 N at 1.85 to 2.23 Å and 1 Li at 1.92 Å. One Li lies between the sites, with 5 N at 1.90 to 2.38 Å, 1 Li at 1.92 Å and 4 Ga at 2.32 to 2.54 Å. Those two atoms are 1.92 Å apart.", "largest_force_eV_per_Å": 0.03, "triplet_above_the_closed_shell_at_this_structure_and_k_point_eV": 3.07, "nearest_and_most_shifted_atoms": {"columns": "atom, x, y and z (Å from the defect's middle), Bader charge (e), and initial-state shift (eV; Ga 2p, Li 1s and N 1s) from its own site in the perfect crystal, or for one of the defect's own atoms from its reference", "rows": ["Li1 -0.730 0.421 -0.461 +0.82 +1.27", "Li2 0.730 -0.420 0.461 +0.82 +3.00", "N3 -2.270 1.308 -0.968 -1.68 -1.60", "N4 -0.486 0.280 1.747 -1.70 -1.15", "N5 -0.446 -1.586 -0.873 -1.68 -1.13", "N6 1.152 1.177 -0.872 -1.68 -1.13", "Ga7 2.782 0.338 -0.325 +1.57 -0.27", "Ga8 1.096 -2.578 -0.326 +1.56 -0.28", "N9 2.662 0.281 1.663 -1.65 -0.21", "N10 1.084 -2.448 1.663 -1.64 -0.21", "Ga11 1.063 1.229 2.362 +1.59 -0.41", "Ga12 -0.537 -1.538 2.363 +1.59 -0.41", "N13 2.691 -1.555 -0.893 -1.63 -0.24", "Ga14 -2.120 1.222 -2.842 +1.61 -0.64", "Ga15 2.689 -1.556 2.329 +1.60 -0.21", "Ga16 -2.113 3.043 -0.274 +1.61 -0.65", "Ga17 -3.695 0.310 -0.274 +1.61 -0.65", "Ga18 -2.064 1.192 2.293 +1.61 -0.52"]}, "references": {"Li_Ga(-2)": "One Li lies on a 4-fold site of Ga, with 4 N at 2.03 to 2.04 Å."}, "primitive_cell_Å": ["3.1839 0.0000 0.0000", "-1.5920 2.7574 0.0000", "0.0000 0.0000 5.1846"], "supercell_matrix": [[3, -1, 1], [-2, -3, 2], [1, -2, -2]], "nearest_image_Å": 12.6}, "run_times": ["r²SCAN relaxation in VASP, with core levels and a triplet's single point, 2 runs (156 to 157 atoms): 1,032 to 1,694 s each on 16 vCPUs (AMD EPYC, Intel Xeon).", "r²SCAN relaxation of the perfect cell in VASP, with core levels (156 atoms): 701 s on 16 vCPUs (AMD EPYC).", "r²SCAN single point in VASP, and its Bader charges in critic2, 3 runs (156 to 157 atoms): 462 to 605 s each on 16 vCPUs (AMD EPYC, Intel Xeon).", "r²SCAN single points without a core hole and with each, in VASP, from a semilocal warm-up, 3 runs (156 to 157 atoms): 970 to 2,861 s each on 16 vCPUs (AMD EPYC).", "HSE06 single point without a core hole, in VASP, from a semilocal warm-up, 3 runs (156 to 157 atoms): 1,910 to 3,015 s each on 16 vCPUs (AMD EPYC, Intel Xeon).", "HSE06 single point with a core hole, in VASP, from a semilocal warm-up, 5 runs (156 to 157 atoms): 1,786 to 2,830 s each on 16 vCPUs (AMD EPYC, Intel Xeon).", "PBEsol single points without a core hole and with each, in VASP, from a semilocal warm-up, 3 runs (156 to 157 atoms): 486 to 1,428 s each on 16 vCPUs (AMD EPYC).", "PBEsol single point without a core hole, in VASP, from a semilocal warm-up (156 atoms): 181 s on 16 vCPUs (Intel Xeon)."]}